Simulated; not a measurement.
{"formula": "VNiPt3", "space_group": "C2/c", "property": "orbital make-up of the electronic states", "method": {"name": "r²SCAN, with Löwdin's projections of the states", "program": "our DFT code", "known_error": "In our tests on 61 crystals, our DFT code and VASP agreed within 0.05 eV on a centre and 1 point on a share nine times in ten, but another choice of orbitals often changes a share by 10 to 60% of itself, and typically moves a centre by 0.1 eV, or by 0.3 for an early metal's d and 0.7 for a metal's p."}, "notes": ["Our DFT code projects the states on free atoms' orbitals, made orthogonal by Löwdin's method, and our own script averages over energy, so counts and shares are approximate.", "A shell's centre is the mean energy of the middle 80% of its filled states, over all its element's atoms, and its marks are the means around their 10% and 90% points. Its count includes its share of the bonds, so a formally empty shell has one too.", "Energies are from the Fermi level, and states are counted down to −12 eV, or −17 for V 3d. A shell may have gaps between its marks, so its centre is a mean and needn't be a level. Weight in a distant band can pull a mark far out, and the centre too.", "Densities of states are of both spins, and are converged to about 5%, except beside narrow peaks and in dips. Those at the Fermi level are averaged over about 0.1 eV, so beside a steep edge they take in its tail.", "The rest of the states lies in shells that aren't named, such as most elements' outer s, or in no orbital, as between the atoms. Most metals' empty p shells aren't projected on, so their neighbours' counts and shares take in part of that weight.", "These states are calculated without spin–orbit coupling, which would split Pt 5d.", "The remaining notes are on the crystal's structure and ground state.", "r²SCAN can give a metal moments that are too large, or that the real one lacks, and can choose the wrong order."], "structure": {"cell": {"a": 4.624, "b": 13.81, "c": 4.601, "beta": 108.03}, "sites": [["V", "4e", 0, 0.1494, 0.25], ["Ni", "4e", 0, 0.3487, 0.25], ["Pt", "4e", 0, 0.5559, 0.25], ["Pt", "4e", 0, 0.749, 0.25], ["Pt", "4e", 0, 0.9437, 0.25]], "relaxed_in": "r²SCAN", "starting_structure": "a calculated one from the Alexandria database"}, "values": {"filled_shells": {"V 3d": {"electrons_per_atom": 3.8, "centre_eV": -2.3, "lower_mark_eV": -5.6, "upper_mark_eV": -0.3}, "Ni 3d": {"electrons_per_atom": 8.8, "centre_eV": -1.84, "lower_mark_eV": -4.0, "upper_mark_eV": -0.5}, "Pt 5d": {"electrons_per_atom": 8.9, "centre_eV": -3.89, "lower_mark_eV": -6.2, "upper_mark_eV": -1.2}}, "states_at_the_fermi_level_per_eV_per_atom": 1.04, "mean_states_per_eV_per_atom_in_ranges_from_the_fermi_level": {"−1.5 to 0 eV": 1.22, "−0.3 to 0 eV": 1.06, "0 to 0.3 eV": 0.91, "0 to 1.5 eV": 0.86}, "shares_at_the_fermi_level_percent": {"Pt 5d": 36, "Ni 3d": 28, "V 3d": 28, "the rest": 8}, "states_at_the_fermi_level_per_eV_per_atom_of_its_element": {"V 3d": 1.44, "Ni 3d": 1.49, "Pt 5d": 0.62}}, "ground_state": {"method": "r²SCAN", "program": "our DFT code", "energy_above_hull_meV_per_atom": 47, "magnetic_order": "antiferromagnetic"}, "notes_on_the_results": {"notes": ["Within 1.5 eV of the Fermi level the density of states, per eV and atom and averaged over about 0.1 eV, is highest (1.58) at −1.25 eV. Within 1.5 eV of the Fermi level it is lowest (0.76) at +0.35 eV."]}, "run_times": {"this_property": ["Our DFT code, r²SCAN single point with density of states (20 atoms, 175 k-points, 1,170-point k-mesh for the density of states, spin-polarised): 5.7 min on 16 vCPUs (Intel Xeon)."]}}